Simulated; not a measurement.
{"material": "amorphous Al₀.₉Si₀.₁O₁.₁₃N₀.₂₈ on GaN", "family": "amorphous insulators on GaN and silicon carbide", "design": {"channel": "GaN", "host": "Al", "guest": "Si", "share": 0.1, "nitrogen": 0.2}, "what": "one periodic stack of amorphous Al₀.₉Si₀.₁O₁.₁₃N₀.₂₈ and GaN(0001), with two interfaces", "formula": "Al52Ga120H18N138O72Si6", "method": "Quenched from the melt with the learned potential PET-MAD, and partly relaxed in r²SCAN with the channel's inner planes held. The barriers use this stack's line-up, HSE06 edges for the channel, and dielectric-dependent PBE0 edges for the vibrating glass. The channel is two mirrored halves, whose backs are capped with hydrogen and face each other across a gap.", "check_against_measurements": {"summary": "Barriers for holes were compared with 18 photoemission values from three groups, mostly of simple oxides on GaN. A change of insulator within one group's values was 0.63 eV off, against 1.03 eV for predicting no change, but among the metal oxides alone it was hardly better than predicting no change. Barriers for electrons failed the same check (1.6 eV off, no better than no change), and oxynitrides, the interface's own dipole and the other properties are unchecked.", "properties": {"barrier for holes": {"bar": "missed, with an error in a change of 0.63 eV, where 0.5 was allowed and predicting no change gives 1.03", "least_change_taken_as_resolved": "0.65 eV"}}, "failed": {"barrier for electrons": "an error in a change of 1.63 eV, against a bar of 0.50 and 1.60 for predicting no change"}}, "known_limit": "Against 12 measured cases on GaN and SiC, ten of this method's conduction edges were within about 0.8 eV, as often high as low. MgO's was about 3 eV too low, and that of an oxide of Al and Ti 1.5 eV too high. So a change in the barrier for electrons between insulators was no better than predicting none.", "caveats": ["By our own rule, a cell is partly crystallised if its cations' strongest Bragg peak is over half a perfect crystal's. Glassy ones have 0.15 to 0.4 of it, and some lie between.", "The hybrid's gaps of these glasses can miss those of real films by about 2 eV either way. Silica's is 9.9 eV against a measured 8.9 (Afanas'ev and Stesmans, 2000), and MgO's barriers on GaN are 2.3 eV for holes and 0.1 for electrons, against a measured 1.2 and 2.8 (Supardan and colleagues, 2019)."], "against_photoemission": "This very pair wasn't compared. In the check's Al₂O₃ on GaN, the insulator's conduction edge over the channel's valence edge is 0.13 eV above the median of 3 series of measurements (whose values span 0.8 eV), and the barrier for holes is within 0.1 eV of the median of 2 series of measurements (whose values span 0.8 eV). Nitrogen moves the valence edge, and this design may miss by another amount.", "quench_ps": 13.8, "partly_crystallised": false, "strongest_bragg_peak_of_the_cations": 0.26, "barriers_ev": {"electrons": 2.145, "holes": 0.78}, "r2scan_gap_at_one_k_point_ev": 1.153, "largest_force_left_ev_angstrom": 0.086, "structure_from_learned_potential": {"lattice_angstrom": [[9.567, 5.524, 0.0], [-9.567, 5.524, 0.0], [0.0, 0.0, 47.581]], "sites_fractional": [["Ga", 0.0047, 0.5106, 0.5906], ["Ga", 0.1695, 0.8402, 0.5881], ["Ga", 0.0026, 0.0111, 0.5895], ["Ga", 0.1762, 0.3442, 0.59], ["Ga", 0.3306, 0.6682, 0.5909], ["Ga", 0.3336, 0.1726, 0.5872], ["Ga", 0.5067, 0.5116, 0.5911], ["Ga", 0.6718, 0.8387, 0.5871], ["Ga", 0.4995, 0.0057, 0.5885], ["Ga", 0.6707, 0.3342, 0.5897], ["Ga", 0.8333, 0.6696, 0.5865], ["Ga", 0.8348, 0.1693, 0.5896], ["N", 0.1664, 0.6734, 0.5753], ["N", 0.3343, 0.0058, 0.575], ["N", 0.1688, 0.1748, 0.5752], ["N", 0.3387, 0.5058, 0.5757], ["N", 0.5009, 0.8376, 0.5776], ["N", 0.5047, 0.3398, 0.5779], ["N", 0.6696, 0.6722, 0.5741], ["N", 0.8372, 0.007, 0.5751], ["N", 0.6687, 0.1689, 0.5756], ["N", 0.8354, 0.5018, 0.5758], ["N", 0.0019, 0.8415, 0.5774], ["N", 0.0039, 0.3403, 0.579], ["Ga", 0.1667, 0.6669, 0.5349], ["Ga", 0.3335, 0.0005, 0.5342], ["Ga", 0.1666, 0.1679, 0.5346], ["Ga", 0.3344, 0.5008, 0.5352], ["Ga", 0.4994, 0.8331, 0.5354], ["Ga", 0.5013, 0.3353, 0.5356], ["Ga", 0.6661, 0.6666, 0.534], ["Ga", 0.8341, 0.001, 0.5345], ["Ga", 0.6671, 0.167, 0.5348], ["Ga", 0.8339, 0.4996, 0.5349], ["Ga", 0.0006, 0.8349, 0.5351], ["Ga", 0.001, 0.3345, 0.5359], ["N", 0.0, 0.5, 0.5216], ["N", 0.1667, 0.8333, 0.5216], ["N", 0.0, 0.0, 0.5216], ["N", 0.1667, 0.3333, 0.5216], ["N", 0.3333, 0.6667, 0.5216], ["N", 0.3333, 0.1667, 0.5216], ["N", 0.5, 0.5, 0.5216], ["N", 0.6667, 0.8333, 0.5216], ["N", 0.5, 0.0, 0.5216], ["N", 0.6667, 0.3333, 0.5216], ["N", 0.8333, 0.6667, 0.5216], ["N", 0.8333, 0.1667, 0.5216], ["Ga", 0.0, 0.5, 0.4805], ["Ga", 0.1667, 0.8333, 0.4805], ["Ga", 0.0, 0.0, 0.4805], ["Ga", 0.1667, 0.3333, 0.4805], ["Ga", 0.3333, 0.6667, 0.4805], ["Ga", 0.3333, 0.1667, 0.4805], ["Ga", 0.5, 0.5, 0.4805], ["Ga", 0.6667, 0.8333, 0.4805], ["Ga", 0.5, 0.0, 0.4805], ["Ga", 0.6667, 0.3333, 0.4805], ["Ga", 0.8333, 0.6667, 0.4805], ["Ga", 0.8333, 0.1667, 0.4805], ["N", 0.1667, 0.6667, 0.4671], ["N", 0.3333, 1.0, 0.4671], ["N", 0.1667, 0.1667, 0.4671], ["N", 0.3333, 0.5, 0.4671], ["N", 0.5, 0.8333, 0.4671], ["N", 0.5, 0.3333, 0.4671], ["N", 0.6667, 0.6667, 0.4671], ["N", 0.8333, 1.0, 0.4671], ["N", 0.6667, 0.1667, 0.4671], ["N", 0.8333, 0.5, 0.4671], ["N", 0.0, 0.8333, 0.4671], ["N", 1.0, 0.3333, 0.4671], ["Ga", 0.1667, 0.6667, 0.4259], ["Ga", 0.3333, 1.0, 0.4259], ["Ga", 0.1667, 0.1667, 0.4259], ["Ga", 0.3333, 0.5, 0.4259], ["Ga", 0.5, 0.8333, 0.4259], ["Ga", 0.5, 0.3333, 0.4259], ["Ga", 0.6667, 0.6667, 0.4259], ["Ga", 0.8333, 1.0, 0.4259], ["Ga", 0.6667, 0.1667, 0.4259], ["Ga", 0.8333, 0.5, 0.4259], ["Ga", 0.0, 0.8333, 0.4259], ["Ga", 1.0, 0.3333, 0.4259], ["N", 0.0, 0.5, 0.4125], ["N", 0.1667, 0.8333, 0.4125], ["N", 0.0, 0.0, 0.4125], ["N", 0.1667, 0.3333, 0.4125], ["N", 0.3333, 0.6667, 0.4125], ["N", 0.3333, 0.1667, 0.4125], ["N", 0.5, 0.5, 0.4125], ["N", 0.6667, 0.8333, 0.4125], ["N", 0.5, 0.0, 0.4125], ["N", 0.6667, 0.3333, 0.4125], ["N", 0.8333, 0.6667, 0.4125], ["N", 0.8333, 0.1667, 0.4125], ["Ga", 0.0, 0.5, 0.3713], ["Ga", 0.1667, 0.8333, 0.3713], ["Ga", 0.0, 0.0, 0.3713], ["Ga", 0.1667, 0.3333, 0.3713], ["Ga", 0.3333, 0.6667, 0.3713], ["Ga", 0.3333, 0.1667, 0.3713], ["Ga", 0.5, 0.5, 0.3713], ["Ga", 0.6667, 0.8333, 0.3713], ["Ga", 0.5, 0.0, 0.3713], ["Ga", 0.6667, 0.3333, 0.3713], ["Ga", 0.8333, 0.6667, 0.3713], ["Ga", 0.8333, 0.1667, 0.3713], ["N", 0.1667, 0.6667, 0.3579], ["N", 0.3333, 1.0, 0.3579], ["N", 0.1667, 0.1667, 0.3579], ["N", 0.3333, 0.5, 0.3579], ["N", 0.5, 0.8333, 0.3579], ["N", 0.5, 0.3333, 0.3579], ["N", 0.6667, 0.6667, 0.3579], ["N", 0.8333, 1.0, 0.3579], ["N", 0.6667, 0.1667, 0.3579], ["N", 0.8333, 0.5, 0.3579], ["N", 0.0, 0.8333, 0.3579], ["N", 1.0, 0.3333, 0.3579], ["H", 0.3333, 1.0, 0.3365], ["H", 0.1667, 0.1667, 0.3365], ["H", 0.3333, 0.5, 0.3365], ["H", 0.5, 0.8333, 0.3365], ["H", 0.6667, 0.6667, 0.3365], ["H", 0.6667, 0.1667, 0.3365], ["H", 0.8333, 0.5, 0.3365], ["H", 0.0, 0.8333, 0.3365], ["H", 1.0, 0.3333, 0.3365], ["Ga", 0.0059, 0.4955, 0.0002], ["Ga", 0.1647, 0.8305, 0.9988], ["Ga", 0.0025, 0.9979, 0.0032], ["Ga", 0.165, 0.3259, 0.9956], ["Ga", 0.3387, 0.6655, 0.0006], ["Ga", 0.3339, 0.1597, 0.0002], ["Ga", 0.4921, 0.4953, 0.9963], ["Ga", 0.6681, 0.8335, 0.0012], ["Ga", 0.5005, 0.9996, 0.001], ["Ga", 0.673, 0.3353, 0.0002], ["Ga", 0.8347, 0.6609, 0.002], ["Ga", 0.8334, 0.1664, 0.0014], ["N", 0.1702, 0.6656, 0.0126], ["N", 0.3333, 0.996, 0.0142], ["N", 0.1704, 0.1656, 0.0134], ["N", 0.3299, 0.4942, 0.0127], ["N", 0.5027, 0.8343, 0.0145], ["N", 0.5024, 0.3338, 0.0114], ["N", 0.663, 0.6609, 0.0113], ["N", 0.834, 0.9998, 0.0145], ["N", 0.667, 0.1667, 0.014], ["N", 0.8386, 0.4969, 0.0144], ["N", 0.9984, 0.8287, 0.015], ["N", 0.0029, 0.3285, 0.0132], ["Ga", 0.1674, 0.6671, 0.0541], ["Ga", 0.333, 0.9994, 0.0547], ["Ga", 0.1679, 0.168, 0.0543], ["Ga", 0.3326, 0.4984, 0.0537], ["Ga", 0.5, 0.8336, 0.055], ["Ga", 0.5005, 0.3341, 0.0536], ["Ga", 0.6652, 0.6651, 0.0539], ["Ga", 0.8332, 0.0001, 0.0552], ["Ga", 0.6666, 0.1666, 0.0549], ["Ga", 0.8343, 0.4991, 0.055], ["Ga", 0.0005, 0.8327, 0.0552], ["Ga", 0.0015, 0.3329, 0.0542], ["N", 0.0, 0.5, 0.068], ["N", 0.1667, 0.8333, 0.068], ["N", 0.0, 0.0, 0.068], ["N", 0.1667, 0.3333, 0.068], ["N", 0.3333, 0.6667, 0.068], ["N", 0.3333, 0.1667, 0.068], ["N", 0.5, 0.5, 0.068], ["N", 0.6667, 0.8333, 0.068], ["N", 0.5, 0.0, 0.068], ["N", 0.6667, 0.3333, 0.068], ["N", 0.8333, 0.6667, 0.068], ["N", 0.8333, 0.1667, 0.068], ["Ga", 0.0, 0.5, 0.1092], ["Ga", 0.1667, 0.8333, 0.1092], ["Ga", 0.0, 0.0, 0.1092], ["Ga", 0.1667, 0.3333, 0.1092], ["Ga", 0.3333, 0.6667, 0.1092], ["Ga", 0.3333, 0.1667, 0.1092], ["Ga", 0.5, 0.5, 0.1092], ["Ga", 0.6667, 0.8333, 0.1092], ["Ga", 0.5, 0.0, 0.1092], ["Ga", 0.6667, 0.3333, 0.1092], ["Ga", 0.8333, 0.6667, 0.1092], ["Ga", 0.8333, 0.1667, 0.1092], ["N", 0.1667, 0.6667, 0.1226], ["N", 0.3333, 1.0, 0.1226], ["N", 0.1667, 0.1667, 0.1226], ["N", 0.3333, 0.5, 0.1226], ["N", 0.5, 0.8333, 0.1226], ["N", 0.5, 0.3333, 0.1226], ["N", 0.6667, 0.6667, 0.1226], ["N", 0.8333, 1.0, 0.1226], ["N", 0.6667, 0.1667, 0.1226], ["N", 0.8333, 0.5, 0.1226], ["N", 0.0, 0.8333, 0.1226], ["N", 1.0, 0.3333, 0.1226], ["Ga", 0.1667, 0.6667, 0.1638], ["Ga", 0.3333, 1.0, 0.1638], ["Ga", 0.1667, 0.1667, 0.1638], ["Ga", 0.3333, 0.5, 0.1638], ["Ga", 0.5, 0.8333, 0.1638], ["Ga", 0.5, 0.3333, 0.1638], ["Ga", 0.6667, 0.6667, 0.1638], ["Ga", 0.8333, 1.0, 0.1638], ["Ga", 0.6667, 0.1667, 0.1638], ["Ga", 0.8333, 0.5, 0.1638], ["Ga", 0.0, 0.8333, 0.1638], ["Ga", 1.0, 0.3333, 0.1638], ["N", 0.0, 0.5, 0.1772], ["N", 0.1667, 0.8333, 0.1772], ["N", 0.0, 0.0, 0.1772], ["N", 0.1667, 0.3333, 0.1772], ["N", 0.3333, 0.6667, 0.1772], ["N", 0.3333, 0.1667, 0.1772], ["N", 0.5, 0.5, 0.1772], ["N", 0.6667, 0.8333, 0.1772], ["N", 0.5, 0.0, 0.1772], ["N", 0.6667, 0.3333, 0.1772], ["N", 0.8333, 0.6667, 0.1772], ["N", 0.8333, 0.1667, 0.1772], ["Ga", 0.0, 0.5, 0.2183], ["Ga", 0.1667, 0.8333, 0.2183], ["Ga", 0.0, 0.0, 0.2183], ["Ga", 0.1667, 0.3333, 0.2183], ["Ga", 0.3333, 0.6667, 0.2183], ["Ga", 0.3333, 0.1667, 0.2183], ["Ga", 0.5, 0.5, 0.2183], ["Ga", 0.6667, 0.8333, 0.2183], ["Ga", 0.5, 0.0, 0.2183], ["Ga", 0.6667, 0.3333, 0.2183], ["Ga", 0.8333, 0.6667, 0.2183], ["Ga", 0.8333, 0.1667, 0.2183], ["N", 0.1667, 0.6667, 0.2318], ["N", 0.3333, 1.0, 0.2318], ["N", 0.1667, 0.1667, 0.2318], ["N", 0.3333, 0.5, 0.2318], ["N", 0.5, 0.8333, 0.2318], ["N", 0.5, 0.3333, 0.2318], ["N", 0.6667, 0.6667, 0.2318], ["N", 0.8333, 1.0, 0.2318], ["N", 0.6667, 0.1667, 0.2318], ["N", 0.8333, 0.5, 0.2318], ["N", 0.0, 0.8333, 0.2318], ["N", 1.0, 0.3333, 0.2318], ["H", 0.3333, 1.0, 0.2532], ["H", 0.1667, 0.1667, 0.2532], ["H", 0.3333, 0.5, 0.2532], ["H", 0.5, 0.8333, 0.2532], ["H", 0.6667, 0.6667, 0.2532], ["H", 0.6667, 0.1667, 0.2532], ["H", 0.8333, 0.5, 0.2532], ["H", 0.0, 0.8333, 0.2532], ["H", 1.0, 0.3333, 0.2532], ["O", 0.6189, 0.3887, 0.8114], ["O", 0.5502, 0.9414, 0.8685], ["O", 0.7951, 0.6371, 0.6252], ["N", 0.1581, 0.8529, 0.9602], ["O", 0.2237, 0.3405, 0.6297], ["O", 0.3384, 0.1521, 0.9604], ["O", 0.0122, 0.6249, 0.918], ["O", 0.5087, 0.7783, 0.9153], ["O", 0.1774, 0.1372, 0.8389], ["O", 0.927, 0.325, 0.7079], ["O", 0.7038, 0.0636, 0.7229], ["Al", 0.3206, 0.6844, 0.6928], ["Al", 0.9288, 0.3275, 0.8465], ["O", 0.5965, 0.1318, 0.8289], ["N", 0.0605, 0.465, 0.7636], ["Al", 0.6968, 0.7307, 0.7557], ["O", 0.336, 0.3445, 0.8654], ["Al", 0.8232, 0.1696, 0.8985], ["Si", 0.8243, 0.7783, 0.8524], ["Al", 0.239, 0.5238, 0.7496], ["N", 0.1612, 0.3064, 0.956], ["O", 0.6538, 0.7359, 0.8526], ["N", 0.2799, 0.6282, 0.628], ["Al", 0.3258, 0.9833, 0.9475], ["Al", 0.6494, 0.364, 0.7771], ["Al", 0.198, 0.6936, 0.9112], ["O", 0.4492, 0.4713, 0.9569], ["Al", 0.9755, 0.834, 0.7918], ["Al", 0.0335, 0.0338, 0.698], ["Al", 0.4471, 0.4638, 0.7825], ["O", 0.0532, 0.7272, 0.7827], ["O", 0.3889, 0.5913, 0.6784], ["Al", 0.84, 0.0029, 0.9501], ["Al", 0.9202, 0.633, 0.7555], ["O", 0.6755, 0.867, 0.9618], ["O", 0.2372, 0.8837, 0.7364], ["O", 0.374, 0.2782, 0.9113], ["Si", 0.3162, 0.1673, 0.6949], ["O", 0.1356, 0.6497, 0.8747], ["O", 0.9793, 0.0945, 0.7282], ["Al", 0.2259, 0.3197, 0.8383], ["Al", 0.1447, 0.6333, 0.7857], ["O", 0.1981, 0.7366, 0.6784], ["O", 0.2005, 0.5602, 0.7161], ["N", 0.6592, 0.6284, 0.7242], ["O", 0.0189, 0.0674, 0.6275], ["N", 0.5571, 0.5862, 0.9027], ["Al", 0.5089, 0.0883, 0.7933], ["N", 0.8857, 0.816, 0.9189], ["Al", 0.4233, 0.596, 0.9333], ["O", 0.3027, 0.6939, 0.7646], ["Al", 0.016, 0.4857, 0.7235], ["N", 0.7679, 0.5071, 0.6777], ["O", 0.7426, 0.7463, 0.6703], ["Si", 0.6842, 0.6846, 0.6399], ["Al", 0.2342, 0.1383, 0.8041], ["Al", 0.5278, 0.7153, 0.8808], ["Si", 0.6554, 0.0329, 0.8433], ["N", 0.0793, 0.0208, 0.7791], ["Al", 0.3156, 0.2901, 0.9448], ["Al", 0.112, 0.7893, 0.7066], ["O", 0.1156, 0.0703, 0.8997], ["O", 0.2398, 0.5587, 0.9218], ["Al", 0.8798, 0.1542, 0.709], ["O", 0.663, 0.2083, 0.7733], ["Al", 0.689, 0.3432, 0.8387], ["Al", 0.359, 0.5347, 0.6443], ["O", 0.7963, 0.1312, 0.6277], ["O", 0.6655, 0.9389, 0.8186], ["Al", 0.2678, 0.157, 0.8785], ["Al", 0.4999, 0.4602, 0.7269], ["Al", 0.3738, 0.8496, 0.7462], ["O", 0.2243, 0.1015, 0.7237], ["Si", 0.9518, 0.9631, 0.8997], ["O", 0.8726, 0.167, 0.7718], ["O", 0.3682, 0.0768, 0.8751], ["O", 0.8113, 0.1445, 0.8592], ["Al", 0.2277, 0.0227, 0.7558], ["Al", 0.7905, 0.9899, 0.6496], ["Al", 0.9869, 0.8235, 0.9498], ["Al", 0.5176, 0.8554, 0.9482], ["N", 0.4655, 0.3181, 0.7014], ["O", 0.9968, 0.8556, 0.6976], ["Al", 0.7449, 0.6432, 0.908], ["Al", 0.6723, 0.7823, 0.8143], ["O", 0.3313, 0.884, 0.9149], ["Al", 0.8769, 0.5115, 0.9452], ["Al", 0.8862, 0.3369, 0.7788], ["O", 0.7283, 0.8426, 0.6249], ["Al", 0.6266, 0.3426, 0.687], ["N", 0.182, 0.164, 0.6758], ["O", 0.8091, 0.1417, 0.9613], ["O", 0.2002, 0.8515, 0.6277], ["N", 0.8413, 0.4054, 0.8665], ["Al", 0.6672, 0.1693, 0.9482], ["Al", 0.0887, 0.4024, 0.9374], ["Al", 0.4796, 0.4117, 0.8872], ["O", 0.8954, 0.0569, 0.6799], ["Al", 0.7981, 0.6674, 0.6972], ["O", 0.1924, 0.6345, 0.8188], ["Al", 0.9525, 0.5833, 0.8817], ["O", 0.5765, 0.6505, 0.7876], ["Si", 0.1719, 0.1791, 0.6414], ["O", 0.9646, 0.9662, 0.965], ["O", 0.3409, 0.0462, 0.6787], ["Al", 0.465, 0.0122, 0.8903], ["N", 0.5238, 0.561, 0.6293], ["O", 0.5099, 0.9572, 0.7694], ["N", 0.3502, 0.0896, 0.786], ["O", 0.5275, 0.3937, 0.7605], ["O", 0.3662, 0.4752, 0.7494], ["N", 0.5024, 0.0086, 0.9602], ["O", 0.377, 0.6317, 0.862], ["O", 0.3043, 0.3412, 0.8037], ["O", 0.8218, 0.4603, 0.7667], ["Al", 0.2154, 0.587, 0.8507], ["Al", 0.3282, 0.0142, 0.6426], ["Al", 0.5797, 0.0088, 0.6955], ["O", 0.9934, 0.5584, 0.6296], ["O", 0.4391, 0.8499, 0.7112], ["O", 0.7194, 0.3391, 0.9617], ["O", 0.858, 0.3403, 0.815], ["N", 0.8468, 0.7933, 0.8182], ["O", 0.8612, 0.0402, 0.9129], ["O", 0.4002, 0.6924, 0.9634], ["O", 0.7537, 0.4871, 0.9164], ["O", 0.1113, 0.3864, 0.8463], ["Al", 0.9399, 0.0514, 0.7637], ["O", 0.6324, 0.9774, 0.6633], ["Al", 0.8212, 0.5035, 0.6428], ["O", 0.8616, 0.7504, 0.7628], ["O", 0.7514, 0.9116, 0.7637], ["Al", 0.7004, 0.3386, 0.8943], ["O", 0.0051, 0.4746, 0.9611], ["O", 0.7106, 0.3287, 0.6285], ["Al", 0.1662, 0.6855, 0.6421], ["O", 0.9, 0.9291, 0.8675], ["O", 0.49, 0.0532, 0.6267], ["O", 0.5895, 0.3564, 0.8701], ["O", 0.2889, 0.1393, 0.6266], ["Al", 0.657, 0.1468, 0.6444], ["O", 0.9594, 0.324, 0.9112], ["N", 0.9761, 0.627, 0.7208], ["O", 0.8434, 0.6645, 0.8719], ["N", 0.6511, 0.1613, 0.9086], ["O", 0.6242, 0.1835, 0.68], ["Al", 0.6936, 0.0468, 0.7607], ["O", 0.866, 0.6495, 0.9637]]}, "structure_after_r2scan": {"lattice_angstrom": [[9.567, 5.524, 0.0], [-9.567, 5.524, 0.0], [0.0, 0.0, 47.581]], "sites_fractional": [["Ga", 0.0027, 0.51, 0.5914], ["Ga", 0.1679, 0.8393, 0.5885], ["Ga", 0.001, 0.0102, 0.5894], ["Ga", 0.1733, 0.3427, 0.5905], ["Ga", 0.3271, 0.6663, 0.5911], ["Ga", 0.3319, 0.1719, 0.5877], ["Ga", 0.5031, 0.5098, 0.5911], ["Ga", 0.669, 0.8381, 0.5868], ["Ga", 0.4977, 0.0058, 0.5888], ["Ga", 0.6695, 0.3333, 0.5901], ["Ga", 0.8308, 0.6692, 0.587], ["Ga", 0.8315, 0.1658, 0.591], ["N", 0.1634, 0.6724, 0.5753], ["N", 0.3324, 0.0054, 0.5751], ["N", 0.1679, 0.1747, 0.5751], ["N", 0.3356, 0.5042, 0.5756], ["N", 0.498, 0.8371, 0.5775], ["N", 0.5034, 0.3386, 0.5779], ["N", 0.6671, 0.6711, 0.574], ["N", 0.8357, 0.0062, 0.5751], ["N", 0.6676, 0.1683, 0.5758], ["N", 0.8337, 0.5017, 0.5761], ["N", 0.0, 0.8402, 0.5773], ["N", 0.0006, 0.3384, 0.5795], ["Ga", 0.1662, 0.6668, 0.535], ["Ga", 0.3333, 0.0005, 0.5345], ["Ga", 0.1667, 0.1681, 0.5347], ["Ga", 0.3338, 0.5004, 0.5353], ["Ga", 0.4988, 0.8332, 0.5356], ["Ga", 0.5012, 0.335, 0.5358], ["Ga", 0.6659, 0.6664, 0.5341], ["Ga", 0.834, 0.0014, 0.5347], ["Ga", 0.6671, 0.1669, 0.5351], ["Ga", 0.8337, 0.4996, 0.5352], ["Ga", 0.0003, 0.8346, 0.5353], ["Ga", 0.0004, 0.3343, 0.5364], ["N", 0.0, 0.5, 0.5216], ["N", 0.1667, 0.8333, 0.5216], ["N", 0.0, 0.0, 0.5216], ["N", 0.1667, 0.3333, 0.5216], ["N", 0.3333, 0.6667, 0.5216], ["N", 0.3333, 0.1667, 0.5216], ["N", 0.5, 0.5, 0.5216], ["N", 0.6667, 0.8333, 0.5216], ["N", 0.5, 0.0, 0.5216], ["N", 0.6667, 0.3333, 0.5216], ["N", 0.8333, 0.6667, 0.5216], ["N", 0.8333, 0.1667, 0.5216], ["Ga", 0.0, 0.5, 0.4805], ["Ga", 0.1667, 0.8333, 0.4805], ["Ga", 0.0, 0.0, 0.4805], ["Ga", 0.1667, 0.3333, 0.4805], ["Ga", 0.3333, 0.6667, 0.4805], ["Ga", 0.3333, 0.1667, 0.4805], ["Ga", 0.5, 0.5, 0.4805], ["Ga", 0.6667, 0.8333, 0.4805], ["Ga", 0.5, 0.0, 0.4805], ["Ga", 0.6667, 0.3333, 0.4805], ["Ga", 0.8333, 0.6667, 0.4805], ["Ga", 0.8333, 0.1667, 0.4805], ["N", 0.1667, 0.6667, 0.4671], ["N", 0.3333, 1.0, 0.4671], ["N", 0.1667, 0.1667, 0.4671], ["N", 0.3333, 0.5, 0.4671], ["N", 0.5, 0.8333, 0.4671], ["N", 0.5, 0.3333, 0.4671], ["N", 0.6667, 0.6667, 0.4671], ["N", 0.8333, 1.0, 0.4671], ["N", 0.6667, 0.1667, 0.4671], ["N", 0.8333, 0.5, 0.4671], ["N", 0.0, 0.8333, 0.4671], ["N", 1.0, 0.3333, 0.4671], ["Ga", 0.1667, 0.6667, 0.4259], ["Ga", 0.3333, 1.0, 0.4259], ["Ga", 0.1667, 0.1667, 0.4259], ["Ga", 0.3333, 0.5, 0.4259], ["Ga", 0.5, 0.8333, 0.4259], ["Ga", 0.5, 0.3333, 0.4259], ["Ga", 0.6667, 0.6667, 0.4259], ["Ga", 0.8333, 1.0, 0.4259], ["Ga", 0.6667, 0.1667, 0.4259], ["Ga", 0.8333, 0.5, 0.4259], ["Ga", 0.0, 0.8333, 0.4259], ["Ga", 1.0, 0.3333, 0.4259], ["N", 0.0, 0.5, 0.4125], ["N", 0.1667, 0.8333, 0.4125], ["N", 0.0, 0.0, 0.4125], ["N", 0.1667, 0.3333, 0.4125], ["N", 0.3333, 0.6667, 0.4125], ["N", 0.3333, 0.1667, 0.4125], ["N", 0.5, 0.5, 0.4125], ["N", 0.6667, 0.8333, 0.4125], ["N", 0.5, 0.0, 0.4125], ["N", 0.6667, 0.3333, 0.4125], ["N", 0.8333, 0.6667, 0.4125], ["N", 0.8333, 0.1667, 0.4125], ["Ga", 0.0, 0.5, 0.3713], ["Ga", 0.1667, 0.8333, 0.3713], ["Ga", 0.0, 0.0, 0.3713], ["Ga", 0.1667, 0.3333, 0.3713], ["Ga", 0.3333, 0.6667, 0.3713], ["Ga", 0.3333, 0.1667, 0.3713], ["Ga", 0.5, 0.5, 0.3713], ["Ga", 0.6667, 0.8333, 0.3713], ["Ga", 0.5, 0.0, 0.3713], ["Ga", 0.6667, 0.3333, 0.3713], ["Ga", 0.8333, 0.6667, 0.3713], ["Ga", 0.8333, 0.1667, 0.3713], ["N", 0.1667, 0.6667, 0.3579], ["N", 0.3333, 1.0, 0.3579], ["N", 0.1667, 0.1667, 0.3579], ["N", 0.3333, 0.5, 0.3579], ["N", 0.5, 0.8333, 0.3579], ["N", 0.5, 0.3333, 0.3579], ["N", 0.6667, 0.6667, 0.3579], ["N", 0.8333, 1.0, 0.3579], ["N", 0.6667, 0.1667, 0.3579], ["N", 0.8333, 0.5, 0.3579], ["N", 0.0, 0.8333, 0.3579], ["N", 1.0, 0.3333, 0.3579], ["H", 0.3333, 1.0, 0.3365], ["H", 0.1667, 0.1667, 0.3365], ["H", 0.3333, 0.5, 0.3365], ["H", 0.5, 0.8333, 0.3365], ["H", 0.6667, 0.6667, 0.3365], ["H", 0.6667, 0.1667, 0.3365], ["H", 0.8333, 0.5, 0.3365], ["H", 0.0, 0.8333, 0.3365], ["H", 1.0, 0.3333, 0.3365], ["Ga", 0.0045, 0.4928, 0.0001], ["Ga", 0.1628, 0.8284, 0.9988], ["Ga", 0.0011, 0.9956, 0.0029], ["Ga", 0.164, 0.3238, 0.9958], ["Ga", 0.3374, 0.6626, 0.0007], ["Ga", 0.333, 0.1574, 0.0005], ["Ga", 0.4908, 0.4925, 0.9966], ["Ga", 0.6665, 0.8311, 0.0012], ["Ga", 0.4991, 0.9967, 0.001], ["Ga", 0.6718, 0.3324, 0.0002], ["Ga", 0.8334, 0.6583, 0.0021], ["Ga", 0.8323, 0.1636, 0.0011], ["N", 0.1689, 0.6631, 0.0126], ["N", 0.3322, 0.9936, 0.0143], ["N", 0.1691, 0.1629, 0.0134], ["N", 0.3293, 0.4922, 0.013], ["N", 0.5016, 0.8318, 0.0146], ["N", 0.5018, 0.3316, 0.0116], ["N", 0.6622, 0.659, 0.0114], ["N", 0.833, 0.9977, 0.0145], ["N", 0.6662, 0.1641, 0.014], ["N", 0.8375, 0.4943, 0.0144], ["N", 0.997, 0.8267, 0.015], ["N", 0.0014, 0.326, 0.0132], ["Ga", 0.1672, 0.6667, 0.0539], ["Ga", 0.3329, 0.9991, 0.0547], ["Ga", 0.1675, 0.1676, 0.0543], ["Ga", 0.3324, 0.4982, 0.0537], ["Ga", 0.4999, 0.8334, 0.055], ["Ga", 0.5004, 0.3338, 0.0536], ["Ga", 0.6651, 0.6649, 0.0538], ["Ga", 0.8332, 0.0, 0.0551], ["Ga", 0.6665, 0.1664, 0.0548], ["Ga", 0.8343, 0.4989, 0.0549], ["Ga", 0.0003, 0.8326, 0.0552], ["Ga", 0.0012, 0.3325, 0.0541], ["N", 0.0, 0.5, 0.068], ["N", 0.1667, 0.8333, 0.068], ["N", 0.0, 0.0, 0.068], ["N", 0.1667, 0.3333, 0.068], ["N", 0.3333, 0.6667, 0.068], ["N", 0.3333, 0.1667, 0.068], ["N", 0.5, 0.5, 0.068], ["N", 0.6667, 0.8333, 0.068], ["N", 0.5, 0.0, 0.068], ["N", 0.6667, 0.3333, 0.068], ["N", 0.8333, 0.6667, 0.068], ["N", 0.8333, 0.1667, 0.068], ["Ga", 0.0, 0.5, 0.1092], ["Ga", 0.1667, 0.8333, 0.1092], ["Ga", 0.0, 0.0, 0.1092], ["Ga", 0.1667, 0.3333, 0.1092], ["Ga", 0.3333, 0.6667, 0.1092], ["Ga", 0.3333, 0.1667, 0.1092], ["Ga", 0.5, 0.5, 0.1092], ["Ga", 0.6667, 0.8333, 0.1092], ["Ga", 0.5, 0.0, 0.1092], ["Ga", 0.6667, 0.3333, 0.1092], ["Ga", 0.8333, 0.6667, 0.1092], ["Ga", 0.8333, 0.1667, 0.1092], ["N", 0.1667, 0.6667, 0.1226], ["N", 0.3333, 1.0, 0.1226], ["N", 0.1667, 0.1667, 0.1226], ["N", 0.3333, 0.5, 0.1226], ["N", 0.5, 0.8333, 0.1226], ["N", 0.5, 0.3333, 0.1226], ["N", 0.6667, 0.6667, 0.1226], ["N", 0.8333, 1.0, 0.1226], ["N", 0.6667, 0.1667, 0.1226], ["N", 0.8333, 0.5, 0.1226], ["N", 0.0, 0.8333, 0.1226], ["N", 1.0, 0.3333, 0.1226], ["Ga", 0.1667, 0.6667, 0.1638], ["Ga", 0.3333, 1.0, 0.1638], ["Ga", 0.1667, 0.1667, 0.1638], ["Ga", 0.3333, 0.5, 0.1638], ["Ga", 0.5, 0.8333, 0.1638], ["Ga", 0.5, 0.3333, 0.1638], ["Ga", 0.6667, 0.6667, 0.1638], ["Ga", 0.8333, 1.0, 0.1638], ["Ga", 0.6667, 0.1667, 0.1638], ["Ga", 0.8333, 0.5, 0.1638], ["Ga", 0.0, 0.8333, 0.1638], ["Ga", 1.0, 0.3333, 0.1638], ["N", 0.0, 0.5, 0.1772], ["N", 0.1667, 0.8333, 0.1772], ["N", 0.0, 0.0, 0.1772], ["N", 0.1667, 0.3333, 0.1772], ["N", 0.3333, 0.6667, 0.1772], ["N", 0.3333, 0.1667, 0.1772], ["N", 0.5, 0.5, 0.1772], ["N", 0.6667, 0.8333, 0.1772], ["N", 0.5, 0.0, 0.1772], ["N", 0.6667, 0.3333, 0.1772], ["N", 0.8333, 0.6667, 0.1772], ["N", 0.8333, 0.1667, 0.1772], ["Ga", 0.0, 0.5, 0.2183], ["Ga", 0.1667, 0.8333, 0.2183], ["Ga", 0.0, 0.0, 0.2183], ["Ga", 0.1667, 0.3333, 0.2183], ["Ga", 0.3333, 0.6667, 0.2183], ["Ga", 0.3333, 0.1667, 0.2183], ["Ga", 0.5, 0.5, 0.2183], ["Ga", 0.6667, 0.8333, 0.2183], ["Ga", 0.5, 0.0, 0.2183], ["Ga", 0.6667, 0.3333, 0.2183], ["Ga", 0.8333, 0.6667, 0.2183], ["Ga", 0.8333, 0.1667, 0.2183], ["N", 0.1667, 0.6667, 0.2318], ["N", 0.3333, 1.0, 0.2318], ["N", 0.1667, 0.1667, 0.2318], ["N", 0.3333, 0.5, 0.2318], ["N", 0.5, 0.8333, 0.2318], ["N", 0.5, 0.3333, 0.2318], ["N", 0.6667, 0.6667, 0.2318], ["N", 0.8333, 1.0, 0.2318], ["N", 0.6667, 0.1667, 0.2318], ["N", 0.8333, 0.5, 0.2318], ["N", 0.0, 0.8333, 0.2318], ["N", 1.0, 0.3333, 0.2318], ["H", 0.3333, 1.0, 0.2532], ["H", 0.1667, 0.1667, 0.2532], ["H", 0.3333, 0.5, 0.2532], ["H", 0.5, 0.8333, 0.2532], ["H", 0.6667, 0.6667, 0.2532], ["H", 0.6667, 0.1667, 0.2532], ["H", 0.8333, 0.5, 0.2532], ["H", 0.0, 0.8333, 0.2532], ["H", 1.0, 0.3333, 0.2532], ["O", 0.6106, 0.3798, 0.8118], ["O", 0.5419, 0.9333, 0.8686], ["O", 0.7888, 0.6376, 0.6254], ["N", 0.1543, 0.8489, 0.9603], ["O", 0.2172, 0.3364, 0.6299], ["O", 0.3361, 0.1469, 0.961], ["O", 0.0083, 0.6181, 0.9182], ["O", 0.5043, 0.7696, 0.9152], ["O", 0.1686, 0.1265, 0.8392], ["O", 0.9193, 0.3167, 0.7076], ["O", 0.6918, 0.0585, 0.7232], ["Al", 0.3109, 0.6793, 0.6937], ["Al", 0.9219, 0.3189, 0.8464], ["O", 0.5873, 0.1222, 0.8291], ["N", 0.0509, 0.4539, 0.7642], ["Al", 0.6853, 0.723, 0.7558], ["O", 0.3265, 0.333, 0.8663], ["Al", 0.8179, 0.1616, 0.8982], ["Si", 0.8171, 0.7688, 0.8524], ["Al", 0.2294, 0.5165, 0.7503], ["N", 0.1598, 0.3021, 0.9565], ["O", 0.6476, 0.7282, 0.8534], ["N", 0.2693, 0.6217, 0.6277], ["Al", 0.3221, 0.9781, 0.9475], ["Al", 0.6387, 0.3542, 0.7774], ["Al", 0.1938, 0.6856, 0.9113], ["O", 0.4465, 0.4653, 0.9575], ["Al", 0.9634, 0.8229, 0.7915], ["Al", 0.024, 0.0262, 0.6984], ["Al", 0.4377, 0.455, 0.783], ["O", 0.0396, 0.7148, 0.7832], ["O", 0.3812, 0.5907, 0.6781], ["Al", 0.8342, 0.9946, 0.9497], ["Al", 0.9086, 0.6216, 0.7554], ["O", 0.6701, 0.8609, 0.9619], ["O", 0.223, 0.8745, 0.7367], ["O", 0.3688, 0.2679, 0.9118], ["Si", 0.3065, 0.1614, 0.6952], ["O", 0.131, 0.6416, 0.875], ["O", 0.9671, 0.0855, 0.7283], ["Al", 0.2181, 0.3091, 0.8388], ["Al", 0.1315, 0.6218, 0.7862], ["O", 0.188, 0.7301, 0.6789], ["O", 0.1926, 0.5511, 0.7165], ["N", 0.6437, 0.6258, 0.7236], ["O", 0.0182, 0.0631, 0.6269], ["N", 0.5489, 0.5744, 0.9032], ["Al", 0.4962, 0.0779, 0.7938], ["N", 0.8778, 0.8072, 0.919], ["Al", 0.4183, 0.5877, 0.9334], ["O", 0.2901, 0.686, 0.7653], ["Al", 0.0077, 0.475, 0.7241], ["N", 0.7533, 0.5095, 0.6774], ["O", 0.7306, 0.7536, 0.6697], ["Si", 0.6738, 0.6805, 0.6398], ["Al", 0.2224, 0.1275, 0.8042], ["Al", 0.5198, 0.7021, 0.881], ["Si", 0.6466, 0.0239, 0.8433], ["N", 0.0673, 0.0112, 0.7792], ["Al", 0.3129, 0.2842, 0.9452], ["Al", 0.0966, 0.7774, 0.7072], ["O", 0.1074, 0.0614, 0.9002], ["O", 0.235, 0.551, 0.922], ["Al", 0.8678, 0.1451, 0.7091], ["O", 0.6506, 0.1976, 0.7738], ["Al", 0.686, 0.3363, 0.8384], ["Al", 0.3498, 0.5303, 0.6445], ["O", 0.7839, 0.1191, 0.6285], ["O", 0.657, 0.9293, 0.8189], ["Al", 0.2585, 0.146, 0.8787], ["Al", 0.489, 0.4553, 0.7275], ["Al", 0.36, 0.8421, 0.7471], ["O", 0.2099, 0.0913, 0.7234], ["Si", 0.9435, 0.9532, 0.8995], ["O", 0.8607, 0.1578, 0.7722], ["O", 0.3585, 0.0656, 0.8757], ["O", 0.803, 0.1358, 0.8592], ["Al", 0.2154, 0.0145, 0.7559], ["Al", 0.7685, 0.9718, 0.6518], ["Al", 0.9827, 0.8174, 0.9495], ["Al", 0.512, 0.8482, 0.9478], ["N", 0.4546, 0.313, 0.702], ["O", 0.98, 0.8441, 0.698], ["Al", 0.7378, 0.6339, 0.9079], ["Al", 0.6626, 0.7724, 0.8148], ["O", 0.3277, 0.8755, 0.9154], ["Al", 0.8737, 0.5058, 0.9452], ["Al", 0.8756, 0.3277, 0.779], ["O", 0.7144, 0.8368, 0.6245], ["Al", 0.6176, 0.3424, 0.6876], ["N", 0.1723, 0.156, 0.6758], ["O", 0.8051, 0.1346, 0.9614], ["O", 0.1975, 0.85, 0.628], ["N", 0.837, 0.398, 0.8668], ["Al", 0.664, 0.1635, 0.9482], ["Al", 0.0844, 0.3943, 0.9374], ["Al", 0.4725, 0.4, 0.8874], ["O", 0.8841, 0.0486, 0.6801], ["Al", 0.7808, 0.6692, 0.6967], ["O", 0.1795, 0.622, 0.8192], ["Al", 0.9476, 0.5758, 0.8818], ["O", 0.5663, 0.6418, 0.788], ["Si", 0.1668, 0.1748, 0.6415], ["O", 0.9591, 0.9594, 0.965], ["O", 0.3367, 0.0432, 0.6791], ["Al", 0.4588, 0.0042, 0.8903], ["N", 0.5144, 0.5551, 0.6293], ["O", 0.4982, 0.9474, 0.77], ["N", 0.3385, 0.0802, 0.786], ["O", 0.5213, 0.3899, 0.7607], ["O", 0.3553, 0.4665, 0.7503], ["N", 0.4985, 0.0027, 0.9602], ["O", 0.37, 0.62, 0.8618], ["O", 0.2958, 0.3319, 0.8043], ["O", 0.8107, 0.4491, 0.7668], ["Al", 0.2084, 0.5769, 0.8509], ["Al", 0.3243, 0.0128, 0.6431], ["Al", 0.5649, 0.0064, 0.6965], ["O", 0.9865, 0.559, 0.6299], ["O", 0.4266, 0.8454, 0.712], ["O", 0.7169, 0.3332, 0.9619], ["O", 0.8477, 0.3318, 0.8154], ["N", 0.8356, 0.781, 0.8182], ["O", 0.8522, 0.0296, 0.9125], ["O", 0.3962, 0.6863, 0.9635], ["O", 0.7499, 0.4797, 0.9165], ["O", 0.1037, 0.376, 0.8467], ["Al", 0.9278, 0.0422, 0.7639], ["O", 0.6158, 0.9711, 0.6645], ["Al", 0.8138, 0.5029, 0.6434], ["O", 0.849, 0.7389, 0.7625], ["O", 0.7398, 0.9031, 0.7635], ["Al", 0.6953, 0.3315, 0.8942], ["O", 0.0008, 0.4672, 0.9611], ["O", 0.7083, 0.3272, 0.6288], ["Al", 0.1598, 0.6829, 0.6426], ["O", 0.8959, 0.9202, 0.8672], ["O", 0.4857, 0.0528, 0.6268], ["O", 0.584, 0.3478, 0.8702], ["O", 0.2882, 0.1398, 0.627], ["Al", 0.6509, 0.1442, 0.6453], ["O", 0.9553, 0.3132, 0.9114], ["N", 0.9681, 0.6145, 0.7214], ["O", 0.8378, 0.6561, 0.8721], ["N", 0.6463, 0.154, 0.9087], ["O", 0.618, 0.1846, 0.6805], ["Al", 0.6815, 0.0382, 0.7611], ["O", 0.8642, 0.6441, 0.964]]}, "definitions": "The barrier for holes is the channel's valence edge less the insulator's, and that for electrons is the insulator's conduction edge less the channel's. By our own rule, the glass's valence edge passes over one filled level for every 20 anions, which in oxides usually puts it 0.2 to 0.7 eV under the highest, and with nitrogen can put it further. Its conduction edge passes over up to as many empty levels that are spread over fewer than ten atoms.", "run_times": ["r²SCAN and HSE06 on the channel's crystal (4 atoms): 11 s on 16 vCPUs (Intel Xeon).", "melt, quench and vibrations of the glass with PET-MAD, 6 runs (125 atoms): 1,931 to 3,127 s each on 4 vCPUs (AMD EPYC).", "r²SCAN relaxation of the glass in the DFT code, 6 runs (125 atoms): 85 to 412 s each on 16 vCPUs (AMD EPYC, Intel Xeon).", "levels of the glass in the DFT code, once with HSE06 and twice with dielectric-dependent PBE0, 6 runs (125 atoms): 119 to 422 s each on 16 vCPUs (AMD EPYC, Intel Xeon).", "melt and quench of the insulator on the channel with PET-MAD, 10 runs (316 atoms): 1,594 to 2,667 s each on 16 vCPUs (AMD EPYC).", "r²SCAN relaxation of the stack in the DFT code, 10 runs (406 atoms): 342 to 750 s each on 16 vCPUs (AMD EPYC, Intel Xeon)."]}